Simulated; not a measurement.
{"material": "amorphous Ti₀.₆Hf₀.₄O₂ on GaSb", "family": "amorphous insulators on silicon, germanium and other cubic channels", "design": {"channel": "GaSb", "host": "Ti", "guest": "Hf", "share": 0.4, "nitrogen": 0}, "what": "one periodic stack of amorphous Ti₀.₆Hf₀.₄O₂ and GaSb(001), with two interfaces", "formula": "Ga48Hf20Ti30O112Sb40", "method": "A stack is periodic, with two abrupt interfaces on GaSb(001), and has no native oxide, interlayer, hydrogen or fixed charge. Both of the channel's faces end in Ga. The insulator has just enough extra anions to take the electrons of the faces' cut bonds. The insulator was melted and quenched between the faces by the learned potential PET-MAD, with every mass set to 25 u, under restraints that keep the channel whole, its back bonds free of anions, the anions apart and the film unpolarised. Then r²SCAN relaxed it for up to about eight steps at one k-point, with the channel's inner planes held, and lined up the two sides by the potentials at their atoms. The insulator's edges are medians over 6 cells of the glass alone, which PET-MAD quenched and r²SCAN relaxed. They are from PBE0 with 1/ε∞ of exact exchange, in one snapshot of PET-MAD's zero-point and 300 K vibrations. The channel's edges are HSE06's at r²SCAN's lattice, with the valence edge raised as spin–orbit coupling raises r²SCAN's. The code is our DFT code, but for the channel's lattice and spin–orbit shift and the glass's ε∞, which are VASP's.", "check_against_measurements": {"summary": "This method failed its check, against internal photoemission from one group on 12 channels and photoemission from seven groups on silicon. Between channels, a change in the insulator's conduction edge over the channel's valence edge was 0.68 eV off (root mean square), where 0.5 was allowed and predicting no change gives 0.70. A change of insulator was 0.69 eV off for electrons, against 0.64, and 0.87 for holes, against 0.92. Without silica, both were about twice as far off as predicting no change. Against internal photoemission, the conduction edges of insulators other than silica lay 0.5 eV too low on silicon, on average, and 0.5 eV too high on germanium. Barriers for holes were 0.7 eV too high on average, and Al₂O₃'s and HfO₂'s on silicon 0.9 to 2.3 eV too high. Nine of the alloy channels weren't compared, SiGe among them. The channel's gap, which the barrier for electrons subtracts, is unchecked, as are the density, the permittivity and the bonds.", "properties": {}}, "caveats": ["The potential feels no long-range field, and it sets where the ions near the interface end up, and so the interface's dipole. Melting eight pairs again in r²SCAN moved their mean barriers by up to 0.7 eV, and the standard errors leave that out.", "A stack has a gap if r²SCAN gives it over 0.3 eV at its one k-point. The others are averaged in, and the mean is unsound if they are the majority.", "By our own rule, a cell is partly crystallised if its cations' strongest Bragg peak is over half a perfect crystal's. Glassy ones have 0.15 to 0.4 of it, and some lie between.", "The hybrid's gaps of these glasses can miss those of real films by about 2 eV either way. Silica's is 9.9 eV against a measured 8.9 (Afanas'ev and Stesmans, 2000)."], "this_stack": {"electron_barrier_ev": 0.941, "hole_barrier_ev": 3.456, "r2scan_gap_at_one_k_point_ev": 0.91}, "mean_of_all_stacks": {"electron_barrier_ev": 0.994, "hole_barrier_ev": 3.404, "percent_with_a_gap": 100.0}, "partly_crystallised": false, "strongest_bragg_peak_of_the_cations": 0.165, "mean_atom_of_the_channel_faces": {"bonds_to_insulator_anions": 1.938, "bonds_to_insulator_cations": 0.062, "bonds_along_the_face": 0.0, "share_with_under_four_bonds": 0.062}, "largest_force_left_ev_angstrom": 0.082, "quench_ps": 14.1, "structure_from_learned_potential": {"lattice_angstrom": [[12.272, 0.0, 0.0], [0.0, 12.272, 0.0], [0.0, 0.0, 32.783]], "sites_fractional": [["Ga", 0.9982, 0.0078, 0.4609], ["Ga", 0.2114, 0.2015, 0.4719], ["Ga", 0.9813, 0.4735, 0.472], ["Ga", 0.27, 0.7845, 0.4721], ["Ga", 0.4683, 0.9662, 0.4664], ["Ga", 0.7562, 0.2895, 0.4687], ["Ga", 0.51, 0.5422, 0.4803], ["Ga", 0.7377, 0.7212, 0.4612], ["Sb", 0.1244, 0.3658, 0.4259], ["Sb", 0.3695, 0.12, 0.4234], ["Sb", 0.1264, 0.8757, 0.4202], ["Sb", 0.3668, 0.6267, 0.4267], ["Sb", 0.6105, 0.3905, 0.4242], ["Sb", 0.8579, 0.1318, 0.4223], ["Sb", 0.6212, 0.869, 0.4202], ["Sb", 0.8843, 0.6147, 0.4207], ["Ga", 0.9957, 0.2478, 0.3762], ["Ga", 0.2488, 0.9998, 0.3738], ["Ga", 0.0018, 0.7499, 0.3747], ["Ga", 0.2482, 0.4966, 0.3776], ["Ga", 0.4996, 0.2517, 0.3771], ["Ga", 0.7457, 0.9982, 0.3749], ["Ga", 0.4944, 0.743, 0.3755], ["Ga", 0.7463, 0.4964, 0.3751], ["Sb", 0.125, 0.125, 0.3275], ["Sb", 0.375, 0.375, 0.3275], ["Sb", 0.125, 0.625, 0.3275], ["Sb", 0.375, 0.875, 0.3275], ["Sb", 0.625, 0.125, 0.3275], ["Sb", 0.875, 0.375, 0.3275], ["Sb", 0.625, 0.625, 0.3275], ["Sb", 0.875, 0.875, 0.3275], ["Ga", 0.0, 0.0, 0.2808], ["Ga", 0.25, 0.25, 0.2808], ["Ga", 0.0, 0.5, 0.2808], ["Ga", 0.25, 0.75, 0.2808], ["Ga", 0.5, 0.0, 0.2808], ["Ga", 0.75, 0.25, 0.2808], ["Ga", 0.5, 0.5, 0.2808], ["Ga", 0.75, 0.75, 0.2808], ["Sb", 0.125, 0.375, 0.234], ["Sb", 0.375, 0.125, 0.234], ["Sb", 0.125, 0.875, 0.234], ["Sb", 0.375, 0.625, 0.234], ["Sb", 0.625, 0.375, 0.234], ["Sb", 0.875, 0.125, 0.234], ["Sb", 0.625, 0.875, 0.234], ["Sb", 0.875, 0.625, 0.234], ["Ga", 0.0, 0.25, 0.1872], ["Ga", 0.25, 0.0, 0.1872], ["Ga", 0.0, 0.75, 0.1872], ["Ga", 0.25, 0.5, 0.1872], ["Ga", 0.5, 0.25, 0.1872], ["Ga", 0.75, 0.0, 0.1872], ["Ga", 0.5, 0.75, 0.1872], ["Ga", 0.75, 0.5, 0.1872], ["Sb", 0.125, 0.125, 0.1404], ["Sb", 0.375, 0.375, 0.1404], ["Sb", 0.125, 0.625, 0.1404], ["Sb", 0.375, 0.875, 0.1404], ["Sb", 0.625, 0.125, 0.1404], ["Sb", 0.875, 0.375, 0.1404], ["Sb", 0.625, 0.625, 0.1404], ["Sb", 0.875, 0.875, 0.1404], ["Ga", 0.994, 0.0065, 0.0942], ["Ga", 0.2455, 0.2561, 0.0915], ["Ga", 0.9994, 0.5035, 0.0933], ["Ga", 0.2531, 0.7431, 0.0942], ["Ga", 0.4979, 0.0048, 0.0918], ["Ga", 0.7507, 0.2479, 0.0953], ["Ga", 0.497, 0.5034, 0.0919], ["Ga", 0.7437, 0.7545, 0.0915], ["Sb", 0.1137, 0.3791, 0.0447], ["Sb", 0.3856, 0.1449, 0.0455], ["Sb", 0.1308, 0.8821, 0.052], ["Sb", 0.3656, 0.6207, 0.0427], ["Sb", 0.6288, 0.3721, 0.05], ["Sb", 0.8714, 0.1301, 0.0469], ["Sb", 0.6189, 0.8802, 0.0426], ["Sb", 0.8718, 0.6256, 0.0455], ["Ga", 0.9629, 0.2795, 0.9973], ["Ga", 0.2683, 0.0006, 0.0086], ["Ga", 0.9945, 0.7693, 0.0086], ["Ga", 0.2426, 0.4784, 0.9895], ["Ga", 0.5472, 0.2359, 0.9949], ["Ga", 0.7286, 0.0321, 0.9981], ["Ga", 0.4513, 0.7903, 0.0011], ["Ga", 0.7693, 0.468, 0.0018], ["O", 0.0696, 0.1023, 0.8202], ["O", 0.0784, 0.4568, 0.869], ["O", 0.84, 0.667, 0.5963], ["Ti", 0.5934, 0.9867, 0.5545], ["O", 0.7619, 0.9704, 0.5622], ["O", 0.8003, 0.7772, 0.7032], ["O", 0.9782, 0.4267, 0.6061], ["Ti", 0.1634, 0.7586, 0.5687], ["O", 0.8999, 0.1725, 0.5471], ["Ti", 0.5554, 0.4129, 0.8082], ["O", 0.1865, 0.7433, 0.5166], ["O", 0.0115, 0.5126, 0.5252], ["O", 0.1975, 0.2586, 0.7356], ["O", 0.7085, 0.283, 0.5227], ["Ti", 0.9709, 0.6913, 0.621], ["Ti", 0.4803, 0.8782, 0.8525], ["O", 0.6268, 0.8994, 0.8671], ["O", 0.4814, 0.5452, 0.7946], ["Ti", 0.1406, 0.4075, 0.7538], ["O", 0.3176, 0.7172, 0.5862], ["O", 0.8789, 0.0323, 0.8034], ["Hf", 0.2226, 0.4251, 0.9001], ["O", 0.4308, 0.9553, 0.8989], ["Ti", 0.2355, 0.039, 0.8269], ["Ti", 0.5378, 0.1218, 0.6318], ["O", 0.2139, 0.0413, 0.9574], ["O", 0.3939, 0.1578, 0.7332], ["O", 0.2679, 0.7977, 0.9123], ["Ti", 0.306, 0.9351, 0.9235], ["O", 0.2188, 0.3325, 0.614], ["O", 0.2087, 0.8918, 0.593], ["O", 0.4948, 0.5421, 0.9094], ["O", 0.5833, 0.3754, 0.8608], ["O", 0.1044, 0.6277, 0.5977], ["Hf", 0.7898, 0.1166, 0.5922], ["O", 0.7971, 0.4566, 0.6504], ["O", 0.4291, 0.5014, 0.6219], ["O", 0.4095, 0.9222, 0.7384], ["Ti", 0.0669, 0.7046, 0.7703], ["Ti", 0.3759, 0.0344, 0.7029], ["O", 0.2941, 0.564, 0.8593], ["O", 0.2643, 0.4941, 0.553], ["Hf", 0.4835, 0.4105, 0.6658], ["Ti", 0.9517, 0.1711, 0.7955], ["O", 0.8689, 0.3815, 0.9784], ["O", 0.7325, 0.8929, 0.7676], ["O", 0.0494, 0.3167, 0.5478], ["O", 0.2973, 0.1168, 0.5986], ["Ti", 0.9441, 0.1348, 0.6802], ["Ti", 0.6076, 0.7015, 0.5365], ["O", 0.7626, 0.7571, 0.5168], ["O", 0.4514, 0.7423, 0.8643], ["O", 0.021, 0.1939, 0.9575], ["Hf", 0.993, 0.9437, 0.8329], ["O", 0.1981, 0.7163, 0.8054], ["Ti", 0.3053, 0.245, 0.5751], ["O", 0.2329, 0.0363, 0.8819], ["O", 0.0154, 0.0107, 0.8965], ["O", 0.6854, 0.4093, 0.7839], ["Ti", 0.7164, 0.3103, 0.6488], ["O", 0.6213, 0.0547, 0.7526], ["O", 0.842, 0.0159, 0.7107], ["Ti", 0.7401, 0.5553, 0.6057], ["Ti", 0.8424, 0.8962, 0.6717], ["O", 0.259, 0.5599, 0.94], ["O", 0.6828, 0.1609, 0.6477], ["O", 0.4657, 0.6593, 0.5235], ["Ti", 0.1463, 0.1126, 0.7214], ["O", 0.6254, 0.131, 0.5785], ["Ti", 0.492, 0.3871, 0.9039], ["Hf", 0.587, 0.34, 0.5572], ["Hf", 0.1804, 0.032, 0.6282], ["O", 0.0072, 0.7941, 0.571], ["O", 0.3736, 0.6995, 0.7625], ["O", 0.6374, 0.3502, 0.6972], ["O", 0.6987, 0.7129, 0.9139], ["O", 0.481, 0.9918, 0.5952], ["O", 0.9539, 0.8227, 0.6474], ["O", 0.6385, 0.6239, 0.4842], ["O", 0.7164, 0.8908, 0.6432], ["O", 0.1084, 0.4162, 0.6955], ["O", 0.6695, 0.5473, 0.9713], ["Hf", 0.7583, 0.3349, 0.7396], ["O", 0.1442, 0.917, 0.8123], ["Hf", 0.8806, 0.352, 0.5519], ["O", 0.617, 0.626, 0.5838], ["O", 0.2262, 0.2208, 0.5283], ["O", 0.4735, 0.2452, 0.6442], ["O", 0.4817, 0.7755, 0.6392], ["O", 0.3577, 0.8988, 0.9808], ["O", 0.3468, 0.9354, 0.8192], ["Hf", 0.2714, 0.8431, 0.7711], ["O", 0.6962, 0.629, 0.7493], ["O", 0.8062, 0.1968, 0.7667], ["O", 0.9253, 0.6521, 0.7488], ["Hf", 0.9567, 0.3976, 0.6656], ["O", 0.7653, 0.4681, 0.5627], ["O", 0.8823, 0.0552, 0.6369], ["O", 0.5352, 0.8522, 0.7988], ["O", 0.613, 0.3899, 0.6165], ["O", 0.5761, 0.8371, 0.553], ["O", 0.6927, 0.625, 0.6601], ["O", 0.9334, 0.9275, 0.5009], ["O", 0.7471, 0.7174, 0.8287], ["O", 0.9184, 0.2533, 0.8417], ["O", 0.0852, 0.1139, 0.4879], ["O", 0.8707, 0.4457, 0.7242], ["O", 0.0363, 0.2451, 0.6612], ["Hf", 0.2961, 0.5813, 0.7976], ["O", 0.4775, 0.7145, 0.9526], ["O", 0.137, 0.7893, 0.7369], ["Ti", 0.3414, 0.2558, 0.7691], ["Hf", 0.393, 0.574, 0.5704], ["Ti", 0.2124, 0.3078, 0.6706], ["Hf", 0.8047, 0.7475, 0.7739], ["Ti", 0.7328, 0.8024, 0.872], ["O", 0.1343, 0.556, 0.7668], ["O", 0.2232, 0.3607, 0.9553], ["Ti", 0.5281, 0.633, 0.7481], ["O", 0.5518, 0.0301, 0.5065], ["O", 0.2904, 0.1709, 0.8093], ["O", 0.1442, 0.2627, 0.8827], ["O", 0.626, 0.1213, 0.9792], ["O", 0.8112, 0.9782, 0.9548], ["Ti", 0.0448, 0.3289, 0.8476], ["O", 0.0528, 0.3328, 0.7903], ["O", 0.3075, 0.9449, 0.658], ["Ti", 0.7655, 0.0401, 0.7586], ["O", 0.0031, 0.1499, 0.7383], ["O", 0.8783, 0.368, 0.4881], ["O", 0.8045, 0.2805, 0.6015], ["Hf", 0.8693, 0.8524, 0.5445], ["O", 0.5112, 0.3159, 0.9504], ["O", 0.3661, 0.8835, 0.4905], ["O", 0.3347, 0.3713, 0.687], ["O", 0.844, 0.2675, 0.6846], ["O", 0.875, 0.8681, 0.8762], ["Hf", 0.3784, 0.8667, 0.6106], ["O", 0.2401, 0.1457, 0.6744], ["O", 0.0804, 0.0861, 0.5842], ["Hf", 0.8184, 0.5944, 0.7021], ["O", 0.5034, 0.5429, 0.7086], ["Hf", 0.1175, 0.1293, 0.9189], ["O", 0.5037, 0.033, 0.6755], ["Hf", 0.6238, 0.769, 0.6641], ["Ti", 0.5633, 0.9102, 0.753], ["Ti", 0.5965, 0.6281, 0.9372], ["O", 0.2779, 0.415, 0.7781], ["Hf", 0.3563, 0.6615, 0.9046], ["O", 0.9593, 0.8051, 0.7989], ["Hf", 0.1096, 0.4702, 0.5698], ["O", 0.982, 0.8187, 0.9574], ["O", 0.4734, 0.3106, 0.7854], ["Ti", 0.0534, 0.1681, 0.5415], ["O", 0.2229, 0.0072, 0.7447], ["O", 0.9531, 0.5941, 0.6648], ["Ti", 0.9183, 0.9222, 0.9271], ["O", 0.5672, 0.7794, 0.721], ["O", 0.0684, 0.037, 0.6774], ["O", 0.5099, 0.4597, 0.5297], ["O", 0.3616, 0.3594, 0.883], ["O", 0.4451, 0.2649, 0.5602]]}, "structure_after_r2scan": {"lattice_angstrom": [[12.272, 0.0, 0.0], [0.0, 12.272, 0.0], [0.0, 0.0, 32.783]], "sites_fractional": [["Ga", 0.0114, 0.0077, 0.4587], ["Ga", 0.2242, 0.2041, 0.4694], ["Ga", 0.9872, 0.4695, 0.4718], ["Ga", 0.2799, 0.784, 0.4711], ["Ga", 0.4781, 0.9635, 0.4654], ["Ga", 0.7674, 0.2797, 0.4682], ["Ga", 0.5309, 0.5256, 0.4717], ["Ga", 0.746, 0.7206, 0.4595], ["Sb", 0.1308, 0.3657, 0.4257], ["Sb", 0.378, 0.1179, 0.4228], ["Sb", 0.1356, 0.8736, 0.4191], ["Sb", 0.3756, 0.6248, 0.4276], ["Sb", 0.6257, 0.3815, 0.4216], ["Sb", 0.866, 0.1281, 0.4219], ["Sb", 0.627, 0.8662, 0.4196], ["Sb", 0.8921, 0.6128, 0.4206], ["Ga", 0.9989, 0.2499, 0.3758], ["Ga", 0.2528, 0.0024, 0.373], ["Ga", 0.0046, 0.7517, 0.3741], ["Ga", 0.2518, 0.4998, 0.3775], ["Ga", 0.4996, 0.2512, 0.3757], ["Ga", 0.7473, 0.999, 0.3744], ["Ga", 0.4964, 0.7437, 0.375], ["Ga", 0.7525, 0.501, 0.3738], ["Sb", 0.125, 0.125, 0.3275], ["Sb", 0.375, 0.375, 0.3275], ["Sb", 0.125, 0.625, 0.3275], ["Sb", 0.375, 0.875, 0.3275], ["Sb", 0.625, 0.125, 0.3275], ["Sb", 0.875, 0.375, 0.3275], ["Sb", 0.625, 0.625, 0.3275], ["Sb", 0.875, 0.875, 0.3275], ["Ga", 0.0, 0.0, 0.2808], ["Ga", 0.25, 0.25, 0.2808], ["Ga", 0.0, 0.5, 0.2808], ["Ga", 0.25, 0.75, 0.2808], ["Ga", 0.5, 0.0, 0.2808], ["Ga", 0.75, 0.25, 0.2808], ["Ga", 0.5, 0.5, 0.2808], ["Ga", 0.75, 0.75, 0.2808], ["Sb", 0.125, 0.375, 0.234], ["Sb", 0.375, 0.125, 0.234], ["Sb", 0.125, 0.875, 0.234], ["Sb", 0.375, 0.625, 0.234], ["Sb", 0.625, 0.375, 0.234], ["Sb", 0.875, 0.125, 0.234], ["Sb", 0.625, 0.875, 0.234], ["Sb", 0.875, 0.625, 0.234], ["Ga", 0.0, 0.25, 0.1872], ["Ga", 0.25, 0.0, 0.1872], ["Ga", 0.0, 0.75, 0.1872], ["Ga", 0.25, 0.5, 0.1872], ["Ga", 0.5, 0.25, 0.1872], ["Ga", 0.75, 0.0, 0.1872], ["Ga", 0.5, 0.75, 0.1872], ["Ga", 0.75, 0.5, 0.1872], ["Sb", 0.125, 0.125, 0.1404], ["Sb", 0.375, 0.375, 0.1404], ["Sb", 0.125, 0.625, 0.1404], ["Sb", 0.375, 0.875, 0.1404], ["Sb", 0.625, 0.125, 0.1404], ["Sb", 0.875, 0.375, 0.1404], ["Sb", 0.625, 0.625, 0.1404], ["Sb", 0.875, 0.875, 0.1404], ["Ga", 0.9946, 0.0058, 0.0941], ["Ga", 0.2461, 0.256, 0.0915], ["Ga", 0.0007, 0.5026, 0.0933], ["Ga", 0.2528, 0.7426, 0.0938], ["Ga", 0.499, 0.0041, 0.0917], ["Ga", 0.7516, 0.2466, 0.0953], ["Ga", 0.4973, 0.5032, 0.0918], ["Ga", 0.7433, 0.7549, 0.0915], ["Sb", 0.1132, 0.3767, 0.0435], ["Sb", 0.3868, 0.1446, 0.0449], ["Sb", 0.1317, 0.8825, 0.0509], ["Sb", 0.3657, 0.6195, 0.041], ["Sb", 0.6284, 0.3706, 0.0501], ["Sb", 0.8714, 0.128, 0.0458], ["Sb", 0.6193, 0.8797, 0.0413], ["Sb", 0.8713, 0.6245, 0.0456], ["Ga", 0.9628, 0.2759, 0.9963], ["Ga", 0.2704, 0.9996, 0.008], ["Ga", 0.9933, 0.7694, 0.0088], ["Ga", 0.2432, 0.4794, 0.9889], ["Ga", 0.5469, 0.2346, 0.9951], ["Ga", 0.7274, 0.0312, 0.9971], ["Ga", 0.4535, 0.7881, 1.0], ["Ga", 0.7717, 0.4662, 0.0032], ["O", 0.0791, 0.0986, 0.8201], ["O", 0.0856, 0.457, 0.8662], ["O", 0.8537, 0.6493, 0.5949], ["Ti", 0.6088, 0.9816, 0.5537], ["O", 0.7819, 0.9686, 0.5599], ["O", 0.8106, 0.7734, 0.7018], ["O", 0.9942, 0.4206, 0.6054], ["Ti", 0.1766, 0.7562, 0.5681], ["O", 0.9141, 0.1736, 0.5447], ["Ti", 0.5684, 0.407, 0.8077], ["O", 0.1985, 0.7404, 0.5162], ["O", 0.0152, 0.501, 0.5266], ["O", 0.2138, 0.2566, 0.7333], ["O", 0.7053, 0.273, 0.5195], ["Ti", 0.9833, 0.6824, 0.6186], ["Ti", 0.4873, 0.875, 0.8529], ["O", 0.6332, 0.8855, 0.8696], ["O", 0.4968, 0.5398, 0.7931], ["Ti", 0.1583, 0.4052, 0.7521], ["O", 0.3266, 0.7115, 0.5874], ["O", 0.892, 0.0271, 0.8015], ["Hf", 0.2275, 0.4264, 0.899], ["O", 0.4367, 0.9539, 0.8981], ["Ti", 0.2425, 0.036, 0.8262], ["Ti", 0.5562, 0.1162, 0.631], ["O", 0.218, 0.0404, 0.9562], ["O", 0.4072, 0.1531, 0.7313], ["O", 0.2715, 0.7976, 0.911], ["Ti", 0.3115, 0.9334, 0.9232], ["O", 0.232, 0.3325, 0.6117], ["O", 0.2238, 0.8908, 0.5909], ["O", 0.4989, 0.5394, 0.9084], ["O", 0.5904, 0.3708, 0.8606], ["O", 0.1168, 0.6211, 0.5962], ["Hf", 0.8061, 0.1131, 0.59], ["O", 0.8127, 0.4525, 0.6493], ["O", 0.4435, 0.4958, 0.6194], ["O", 0.4223, 0.9175, 0.7368], ["Ti", 0.079, 0.7016, 0.7697], ["Ti", 0.3905, 0.0287, 0.7009], ["O", 0.3019, 0.5619, 0.858], ["O", 0.2782, 0.4918, 0.5503], ["Hf", 0.4999, 0.4082, 0.6637], ["Ti", 0.9636, 0.1661, 0.7936], ["O", 0.8682, 0.3788, 0.9782], ["O", 0.7456, 0.8889, 0.7661], ["O", 0.0688, 0.3118, 0.5465], ["O", 0.3144, 0.1191, 0.5969], ["Ti", 0.9604, 0.1309, 0.6783], ["Ti", 0.6152, 0.6962, 0.5348], ["O", 0.7799, 0.7533, 0.5139], ["O", 0.453, 0.7379, 0.8606], ["O", 0.0236, 0.1919, 0.9558], ["Hf", 0.0022, 0.9392, 0.8327], ["O", 0.2107, 0.7149, 0.8046], ["Ti", 0.3216, 0.247, 0.5725], ["O", 0.2389, 0.0343, 0.8808], ["O", 0.0195, 0.0087, 0.8954], ["O", 0.6989, 0.4018, 0.7837], ["Ti", 0.7317, 0.3047, 0.6474], ["O", 0.6367, 0.0508, 0.749], ["O", 0.8595, 0.0096, 0.7091], ["Ti", 0.7466, 0.5454, 0.6044], ["Ti", 0.856, 0.8916, 0.6696], ["O", 0.2639, 0.5608, 0.9383], ["O", 0.7012, 0.1555, 0.6469], ["O", 0.4731, 0.674, 0.5262], ["Ti", 0.1622, 0.1096, 0.7193], ["O", 0.6423, 0.121, 0.5787], ["Ti", 0.4961, 0.3843, 0.9031], ["Hf", 0.6037, 0.3525, 0.5543], ["Hf", 0.1979, 0.0323, 0.625], ["O", 0.0189, 0.7866, 0.57], ["O", 0.3871, 0.6967, 0.7621], ["O", 0.6538, 0.3475, 0.6961], ["O", 0.7088, 0.6963, 0.9117], ["O", 0.4942, 0.9854, 0.5937], ["O", 0.9637, 0.8149, 0.6451], ["O", 0.6422, 0.6255, 0.4818], ["O", 0.7295, 0.8867, 0.6418], ["O", 0.1251, 0.4143, 0.6941], ["O", 0.6666, 0.5429, 0.9727], ["Hf", 0.7718, 0.3311, 0.7384], ["O", 0.1521, 0.9144, 0.8107], ["Hf", 0.9004, 0.3522, 0.5515], ["O", 0.6259, 0.614, 0.5815], ["O", 0.246, 0.2204, 0.5255], ["O", 0.497, 0.2409, 0.6441], ["O", 0.4981, 0.7731, 0.6386], ["O", 0.3613, 0.8988, 0.9796], ["O", 0.3532, 0.9315, 0.8183], ["Hf", 0.2843, 0.8399, 0.7702], ["O", 0.7092, 0.6224, 0.7473], ["O", 0.8209, 0.1907, 0.7639], ["O", 0.9385, 0.649, 0.7468], ["Hf", 0.972, 0.3949, 0.6649], ["O", 0.7695, 0.4566, 0.5602], ["O", 0.8982, 0.0529, 0.6352], ["O", 0.5463, 0.8647, 0.7994], ["O", 0.6306, 0.3913, 0.6162], ["O", 0.6038, 0.8326, 0.5545], ["O", 0.7058, 0.6214, 0.6581], ["O", 0.9532, 0.9265, 0.5], ["O", 0.7535, 0.7121, 0.8258], ["O", 0.9271, 0.2536, 0.8374], ["O", 0.0992, 0.1153, 0.4851], ["O", 0.8833, 0.4421, 0.7235], ["O", 0.0527, 0.2424, 0.66], ["Hf", 0.3092, 0.5794, 0.7968], ["O", 0.4818, 0.7147, 0.9503], ["O", 0.1481, 0.7859, 0.7362], ["Ti", 0.3552, 0.2506, 0.7673], ["Hf", 0.4064, 0.5726, 0.5683], ["Ti", 0.2273, 0.3051, 0.6684], ["Hf", 0.8179, 0.7435, 0.7723], ["Ti", 0.7411, 0.7904, 0.871], ["O", 0.1498, 0.5533, 0.7661], ["O", 0.2209, 0.3633, 0.954], ["Ti", 0.5445, 0.6268, 0.7472], ["O", 0.5642, 0.0227, 0.5059], ["O", 0.2996, 0.1668, 0.8067], ["O", 0.1503, 0.2612, 0.8811], ["O", 0.6277, 0.1232, 0.9778], ["O", 0.8092, 0.9786, 0.9527], ["Ti", 0.0544, 0.3281, 0.8455], ["O", 0.0721, 0.329, 0.7886], ["O", 0.3219, 0.9428, 0.6561], ["Ti", 0.7804, 0.0351, 0.7562], ["O", 0.02, 0.1449, 0.7368], ["O", 0.8852, 0.363, 0.4885], ["O", 0.8189, 0.2776, 0.5998], ["Hf", 0.8844, 0.8492, 0.5416], ["O", 0.5117, 0.3171, 0.9504], ["O", 0.3725, 0.8856, 0.4898], ["O", 0.3517, 0.3657, 0.6845], ["O", 0.8602, 0.2639, 0.6831], ["O", 0.8795, 0.8631, 0.8753], ["Hf", 0.3928, 0.8609, 0.6095], ["O", 0.2557, 0.1449, 0.6722], ["O", 0.0952, 0.082, 0.5814], ["Hf", 0.8327, 0.5896, 0.6999], ["O", 0.518, 0.5392, 0.707], ["Hf", 0.1216, 0.1276, 0.918], ["O", 0.52, 0.0261, 0.6745], ["Hf", 0.639, 0.7655, 0.6645], ["Ti", 0.5759, 0.9093, 0.7518], ["Ti", 0.6005, 0.6229, 0.9371], ["O", 0.2954, 0.4132, 0.7756], ["Hf", 0.3616, 0.6616, 0.904], ["O", 0.9695, 0.7995, 0.7985], ["Hf", 0.1263, 0.4655, 0.5691], ["O", 0.9799, 0.8211, 0.9576], ["O", 0.4874, 0.3047, 0.7846], ["Ti", 0.0671, 0.165, 0.5388], ["O", 0.2366, 0.0019, 0.742], ["O", 0.9691, 0.588, 0.6638], ["Ti", 0.9185, 0.9229, 0.9262], ["O", 0.5807, 0.7753, 0.7213], ["O", 0.0854, 0.0356, 0.6749], ["O", 0.5208, 0.4667, 0.5254], ["O", 0.3654, 0.3576, 0.8823], ["O", 0.4625, 0.2743, 0.5611]]}, "definitions": "The barrier for holes is the channel's valence edge less the insulator's, and that for electrons is the insulator's conduction edge less the channel's. By our own rule, the glass's valence edge passes over one filled level for every 20 anions, which in oxides usually puts it 0.2 to 0.7 eV under the highest, and with nitrogen can put it further. Its conduction edge passes over up to as many empty levels that are spread over fewer than ten atoms.", "run_times": ["r²SCAN and HSE06 on the channel's crystal in our DFT code (8 atoms): 64 s on 16 vCPUs (AMD EPYC).", "melt, quench and vibrations of the glass with PET-MAD, 6 runs (105 atoms): 894 to 1,101 s each on 4 vCPUs (Intel Xeon).", "r²SCAN relaxation of the glass in our DFT code, 6 runs (105 atoms): 194 to 494 s each on 16 vCPUs (AMD EPYC).", "levels of the glass in our DFT code, once with HSE06 and twice with dielectric-dependent PBE0, 6 runs (105 atoms): 345 to 821 s each on 16 vCPUs (AMD EPYC, Intel Xeon).", "melt and quench of the insulator on the channel with PET-MAD, 10 runs (250 atoms): 486 to 1,178 s each on 16 vCPUs (AMD EPYC, Intel Xeon).", "r²SCAN relaxation of the stack in our DFT code, 10 runs (250 atoms): 453 to 1,025 s each on 16 vCPUs (AMD EPYC, Intel Xeon)."]}